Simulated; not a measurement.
{"formula": "Sc2FeRu5Si2", "space_group": "P4/mbm", "property": "relaxed structure and formation energy", "method": {"name": "r²SCAN", "program": "dft", "known_error": "On magnetic metals in our tests, it missed measured formation enthalpies by 0.08 eV per atom and volumes by 2% on average. Its competing phases and elements may have used any of our builds. Put on one zero, their energies agreed within 0.13 meV per atom in nine of ten, but about one magnetic run in fifty ended in another state."}, "notes": ["A learned potential took the relaxation's first steps, and DFT finished it. No distortion of lower symmetry was looked for, except any that an order of spins or orbitals brings, so the crystal may be unstable against one.", "The hull is built from a list of measured and predicted phases of these elements, in the same method. Most of those were relaxed by a learned potential and then loosely by DFT, which in a few left the potential's cell as it was.", "In our tests the cohesive energies of 22 transition metals missed by 0.4 eV per atom on average, and a compound carries its elements' errors in proportion.", "The states at the Fermi level are averaged over about 0.1 eV.", "A label such as Ru1 counts that element's sites, in the structure's order.", "Our list of phases has no other structure of this formula, so none was compared.", "r²SCAN puts the magnetic metals Cr, Fe and Co too low in energy beside many of their compounds, so one that has been made can seem unstable, most of all where that element is among its competing phases. In our tests, the formation energies of CoSb, Co₂P, Zr₂Co, HfCo₂, FeGe, FeSi and Cr₃Si lay about 0.1 to 0.2 eV per atom above measured ones, but those of Pt's alloys with Cr or Fe (CrPt₃, FePt, FePt₃ and Fe₃Pt) lay about as far below.", "r²SCAN can give a metal moments that are too large, or that the real one lacks, and can choose the wrong order."], "structure": {"cell": {"a": 9.637, "c": 3.163}, "sites": [["Sc", "4g", 0.1712, 0.6712, 0], ["Fe", "2a", 0, 0, 0], ["Ru", "2c", 0, 0.5, 0.5], ["Ru", "8j", 0.0697, 0.2027, 0.5], ["Si", "4g", 0.3699, 0.8699, 0]], "relaxed_in": "r²SCAN", "before_relaxation": {"source": "a calculated one from the Alexandria database", "space_group": "P4/mbm", "cell": {"a": 9.709, "c": 3.175}, "sites": [["Sc", "4g", 0.1713, 0.6713, 0], ["Fe", "2a", 0, 0, 0], ["Ru", "2c", 0, 0.5, 0.5], ["Ru", "8j", 0.0679, 0.2018, 0.5], ["Si", "4g", 0.3697, 0.8697, 0]]}}, "values": {"formation_energy_eV_per_atom": -0.587, "energy_above_hull_meV_per_atom": 19, "cohesive_energy_eV_per_atom": 5.94, "band_gap_eV": 0.0, "states_at_fermi_level_per_eV_per_atom": 0.59, "unenhanced_sommerfeld_coefficient_mJ_per_K2_per_mol_of_atoms": 1.4, "density_g_per_cm3": 8.0, "volume_Å3_per_atom": 14.69, "magnetic_order": "antiferromagnetic", "kind_of_order_is_decided_in_this_method": true, "net_moment_μB_per_formula_unit": 0.0, "dimensions_of_bonding": 3, "is_polar": false, "nearest_neighbours_Å": {"Ru–Si": 2.33, "Fe–Ru": 2.6, "Sc–Si": 2.71}, "neighbours": {"Sc": "3 Si (1 at 2.71 and 2 at 2.93 Å), 10 Ru (2 at 2.82, 4 at 2.97 and 4 at 3.06 Å) and 2 Sc at 3.16 Å", "Fe": "8 Ru at 2.60 Å [cube]", "Ru1": "4 Si at 2.38 Å, 4 Sc at 2.82 Å and 6 Ru (4 at 2.94 and 2 at 3.16 Å)", "Ru2": "2 Si at 2.33 Å (85° apart), 2 Fe at 2.60 Å, 6 Ru at 2.92 to 3.16 Å and 4 Sc (2 at 2.97 and 2 at 3.06 Å)", "Si": "6 Ru (4 at 2.33 and 2 at 2.38 Å) and 3 Sc (1 at 2.71 and 2 at 2.93 Å)"}, "shortest_distances_of_other_pairs_Å": {"Fe–Fe": 3.16, "Si–Si": 3.16, "Sc–Fe": 3.57, "Fe–Si": 3.78}, "lowest_mixture_of_other_formulas": [{"formula": "Sc2Ru5Si3", "space_group": "P4/mbm", "share_of_atoms": 0.6, "formation_energy_eV_per_atom": -0.788, "structure_is_by_analogy": true}, {"formula": "ScRu2", "space_group": "P6_3/mmc", "share_of_atoms": 0.24, "formation_energy_eV_per_atom": -0.404, "structure_is_from": "the Materials Project"}, {"formula": "Ru2FeSi", "space_group": "Fm-3m", "share_of_atoms": 0.08, "formation_energy_eV_per_atom": -0.456, "structure_is_from": "the Materials Project"}, {"formula": "Fe", "share_of_atoms": 0.08}], "energy_above_that_mixture_meV_per_atom": 19}, "notes_on_the_results": {"notes": ["The formation energy is relative to hcp Sc (ferromagnetic in r²SCAN, unlike the real metal; the moments lower that metal by about 40 meV per Sc atom), ferromagnetic bcc Fe, hcp Ru and diamond Si."]}, "run_times": {"relaxation_and_ground_state": ["The learned potential PET-OMat, first guess at the structure, which DFT may not use (20 atoms): 16 s on 4 vCPUs (AMD EPYC).", "r²SCAN single point, 4 runs (20 atoms): from 23 s (108 k-points, light settings) to 47 s (108 k-points, spin-polarised, light settings) on 4 vCPUs (Intel Xeon), summing to 2.5 min.", "r²SCAN single point, 13 runs (spin-polarised): from 10 s (20 atoms, 108 k-points, light settings) to 90 s (80 atoms, 36 k-points, light settings) on 16 vCPUs (Intel Xeon), summing to 9.0 min.", "r²SCAN relaxation, 2 runs (spin-polarised, 5 steps): 33 s (20 atoms, 126 k-points) and 1.9 min (40 atoms, 64 k-points) on 16 vCPUs (Intel Xeon).", "r²SCAN single point with band energies (40 atoms, 144 k-points, bands at 91 k-points, spin-polarised): 3.3 min on 16 vCPUs (Intel Xeon).", "Together these used 4.1 vCPU-hours."]}}